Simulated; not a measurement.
{"formula": "CsCdInTe3", "space_group": "C2/c", "property": "relaxed structure and ground state", "method": {"name": "PBE+D3", "program": "dft", "in_general": "The crystal is relaxed with density functional theory in a plane-wave PAW code, using PBE+D3, with spin. That is PBE, a GGA functional, with the D3(BJ) correction for dispersion forces. DFT starts from a learned potential's guess (PET-MAD or PET-OMat) where that lies near the starting structure, and from the starting structure too where the guess goes far. A few collinear magnetic orders are tried wherever a moment survives, and the relaxation keeps the starting symmetry unless such an order lowers it. All this is at 0 K, for perfectly ordered crystals, without zero-point energy, spin–orbit coupling or a Hubbard U.", "caveats": ["Spin–orbit coupling, which is left out, may narrow this gap. In our tests on 257 tellurides, pooled over methods from PBE and r²SCAN to hybrids and G₀W₀, it took 0.2 eV off the gap in the median, and up to 0.6."]}, "values": {"volume_Å3_per_atom": 40.1, "density_g_per_cm3": 5.13, "formation_energy_eV_per_atom": -0.59, "band_gap_eV": 1.32, "least_direct_gap_eV": 1.32, "magnetic_order": "none"}, "structure": {"cell": {"a": 12.566, "b": 12.566, "c": 24.583, "beta": 97.38}, "sites": [["Cs", "8f", 0.0812, 0.3127, 0.0758], ["Cs", "8f", 0.1687, 0.0629, 0.4244], ["Cd", "4e", 0, 0.439, 0.25], ["Cd", "4e", 0, 0.9366, 0.25], ["Cd", "8f", 0.2488, 0.3122, 0.75], ["In", "8f", 0.032, 0.3122, 0.8772], ["In", "8f", 0.218, 0.0621, 0.6225], ["Te", "8f", 0.0745, 0.1874, 0.5511], ["Te", "8f", 0.0947, 0.0751, 0.1786], ["Te", "8f", 0.1197, 0.4496, 0.6794], ["Te", "8f", 0.1307, 0.3005, 0.3215], ["Te", "8f", 0.1551, 0.1747, 0.8206], ["Te", "8f", 0.1748, 0.4367, 0.9489]], "relaxed_in": "PBE+D3", "starting_structure": "a measured one from the Crystallography Open Database", "before_relaxation": {"space_group": "C2/c", "cell": {"a": 12.523, "b": 12.517, "c": 24.441, "beta": 97.38}, "sites": [["Cs", "8f", 0.0813, 0.3122, 0.0762], ["Cs", "8f", 0.1681, 0.0627, 0.4238], ["Cd", "4e", 0, 0.4395, 0.25], ["Cd", "4e", 0, 0.9357, 0.25], ["Cd", "8f", 0.2478, 0.3127, 0.75], ["In", "8f", 0.0321, 0.3124, 0.8782], ["In", "8f", 0.218, 0.0625, 0.6221], ["Te", "8f", 0.0756, 0.1875, 0.552], ["Te", "8f", 0.0979, 0.0718, 0.1795], ["Te", "8f", 0.1172, 0.4477, 0.6793], ["Te", "8f", 0.1331, 0.3033, 0.3205], ["Te", "8f", 0.1525, 0.1774, 0.8206], ["Te", "8f", 0.1746, 0.4374, 0.9479]]}}, "measured": ["Measured at an unlisted temperature: a = 12.523 Å, b = 12.517 Å, c = 24.441 Å and β = 97.38° (Li et al., Chemistry of Materials, 2013; COD 4001777). The relaxed volume is 1.3% larger. In the measured cell, the relaxed fractional coordinates put every atom within 0.06 Å of its measured place."], "notes_on_the_results": {"notes": ["Relaxed CsCdInTe₃: space group C2/c, 48 atoms in the primitive cell, 40.10 Å³ per atom, 5.13 g/cm³", "Neighbours: Cs1 and Cs2 have 8 Te (6 at 3.80 to 3.92 and 2 at 4.48 to 4.49 Å) and 2 Cs at 4.44 to 4.45 Å. Cd1, Cd2 and Cd3 have 4 Te at 2.81 to 2.84 Å [CdTe₄ tetrahedron, angles 104 to 120°]. In1 and In2 have 4 Te at 2.80 to 2.83 Å [InTe₄ tetrahedron, angles 103 to 122°]. Te1 and Te6 have 2 In at 2.82 to 2.83 Å (104° apart) and 4 Cs (2 at 3.80 to 3.81 and 2 at 4.48 to 4.49 Å). Te2, Te3, Te4 and Te5 have 1 In at 2.80 Å, 2 Cd at 2.81 to 2.84 Å and 2 Cs at 3.90 to 3.92 Å.", "Formation energy: −0.590 eV per atom, from bcc Cs (space group Im-3m), hcp Cd (space group P6_3/mmc), fcc In (space group Fm-3m, not its usual form) and trigonal Te (space group P3_121).", "Magnetism: no moments survive from a start with parallel spins.", "Band gap (PBE+D3): 1.32 eV, direct, at Γ. Spin–orbit coupling, which is left out, may narrow this gap. In our tests on 257 tellurides, pooled over methods from PBE and r²SCAN to hybrids and G₀W₀, it took 0.2 eV off the gap in the median, and up to 0.6."]}, "run_times": {"this_calculation": ["The learned potential PET-MAD, first guess at the structure, which DFT may not use (48 atoms): 14 s on 4 vCPUs (AMD EPYC).", "PBE+D3 single point (48 atoms, 9 k-points, spin-polarised): 67 s on 16 vCPUs (Intel Xeon).", "PBE+D3 relaxation, 2 runs (48 atoms): 33 s (9 k-points, 7 steps) and 34 s (24 k-points, 2 steps) on 16 vCPUs.", "PBE+D3 single point with band energies, 3 runs (48 atoms, 9 k-points): from 26 s (bands at 12 k-points) to 49 s (bands at 16 k-points) on 16 vCPUs (Intel Xeon), summing to 2.1 min.", "s-dftd3, D3 dispersion energies at several volumes (48 atoms): 1 s on 4 vCPUs (AMD EPYC).", "Together these used 70 vCPU-minutes."]}}